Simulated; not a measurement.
{"formula": "BaPd6Ag6", "space_group": "Immm", "property": "optical response and colour of a metal", "method": {"name": "r²SCAN", "program": "dft", "known_error": "In our tests on 21 metals, its reflectance near 633 nm missed the measured one by 4 percentage points in the median, but by 19 to 28 in copper, TiN and AuAl₂, and in an earlier test by 38 in VN."}, "notes": ["The spectrum is that of independent particles, without local fields or spin–orbit coupling. The free electrons' damping isn't calculated, but taken as 0.1 eV. The transitions between bands are smeared by 0.1 eV, and their lifetimes, which would smooth peaks and dips, are left out.", "A reflectance is a flat surface's at normal incidence, and the colour is that of its mirror reflection in daylight. They and ε are means over polarisations. The film is free-standing and has that mean ε, and the sunlight is AM1.5G. The sphere is far smaller than the wavelength, and a value for a range is a mean over photon energy.", "r²SCAN puts the filled d bands of Ag too high, so any transitions from them begin too low, in a true metal by some tenths of an eV.", "The lowest plasmon is taken as the first energy at which ε₁ rises through zero with an ε₂ under 2, or under 5 if that zero is sharp. The strongest peak of energy loss can lie far higher."], "structure": {"cell": {"a": 5.377, "b": 9.372, "c": 9.382}, "sites": [["Ba", "2a", 0, 0, 0], ["Pd", "4j", 0.5, 0, 0.2292], ["Pd", "8k", 0.25, 0.25, 0.25], ["Ag", "4g", 0, 0.3549, 0], ["Ag", "4h", 0, 0.2791, 0.5], ["Ag", "4i", 0, 0, 0.351]], "relaxed_in": "r²SCAN", "starting_structure": "a calculated one from the Alexandria database"}, "values": {"unscreened_plasma_energy_of_free_electrons_eV": 4.21, "least_unscreened_plasma_energy_over_polarisations_eV": 3.73, "polarisation_of_plasmon_and_onset": "along a", "lowest_plasmon_eV": 7.73, "interband_onset_eV": null, "reflectance_percent": {"450 nm": 47, "550 nm": 52, "633 nm": 58, "650 nm": 59}, "permittivity_at_633_nm": {"ε1": -5.4, "ε2": 14}, "interband_ε2": {"0.5 eV": 61, "0.75 eV": 54, "1 eV": 33, "1.25 eV": 21, "1.5 eV": 17, "2 eV": 13, "3 eV": 9.8, "5 eV": 4.7}, "plasmonic_quality_−ε1/ε2_at_633_nm": 0.38, "colour_CIELAB": {"L*": 78, "a*": 3, "b*": 6, "C*": 6}, "sunlight_absorbed_by_an_opaque_piece_percent": 38, "daylight_through_a_10_nm_film_percent": 34, "width_of_hyperbolic_range_eV": 0.0, "absorption_of_a_small_sphere_in_water_um2_per_um3": {"400 to 700 nm": 23, "700 to 1350 nm": 5.9}, "mean_interband_ε2_from_800_to_2500_nm": 36}, "ground_state": {"method": "r²SCAN", "program": "dft", "energy_above_hull_meV_per_atom": 18, "magnetic_order": "none"}, "notes_on_the_results": {"notes": ["The free electrons' plasma energy is 4.21 eV (4.5 along a, 4.3 along b and 3.7 along c). The plasmon is given for light polarised along a, where the crystal conducts best. With the transitions between bands, the lowest plasmon lies at 7.73 eV, where that polarisation's ε₁ rises through zero and ε₂, with the free electrons' part, is 1.8. By axis, the lowest plasmons are: 7.73 eV along a, none under 8 eV (a zero at 7.26 eV is too damped) along b and 7.59 eV (a zero at 1.63 eV is too damped) along c.", "For light polarised along a, the ε₂ of the transitions between bands is already over 1 at 0.3 eV, the lowest energy that is looked at, so no onset is given. A clear window, in which it stays under 1 just above the plasmon, is looked for only where the plasmon lies under 5 eV.", "At 633 nm, depending on the polarisation, it reflects 59% along a, 59% along b and 56% along c, a contrast of 3 points.", "The absorption of a small sphere of it in water has no strong, clear peak between 0.5 and 5 eV, but rises to 98 μm² per μm³ by 5 eV. The sphere's plasmon needs ε₁ near −3.5 and a small ε₂.", "From 7.27 eV to 7.72 eV, ε₁ is negative for one polarisation and positive for another, and that is the widest of several such stretches. But to count as hyperbolic it has to be larger in size than ε₂ in both, and no such range is 0.05 eV wide. Within that stretch it comes nearest at 7.49 eV, where ε is −0.31 + 2.1i along a, 0.31 + 2.1i along b and −0.16 + 1.8i along c."]}, "run_times": {"this_property": ["r²SCAN single point with independent-particle optics (13 atoms, 256 k-points, 128-point k-mesh for the optics, 222 bands, k·p interpolation between the k-points): 6.8 min on 4 vCPUs (Intel Xeon)."]}}